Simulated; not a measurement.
{"formula": "La7SbBr12", "space_group": "R-3", "property": "Bader charges", "method": {"name": "r²SCAN+rVV10, with Bader's analysis of the density", "program": "our DFT code", "known_error": "In our tests on over 100 crystals, our DFT code's and VASP's mean charges of an element differed by 0.01 e in the median, and by about 0.3 e at most, in perchlorates, where our DFT code's match a calculation with all the electrons."}, "notes": ["Sites are numbered by element in the order of the structure's list, and are given only where an element's atoms differ by 0.05 e or more.", "A Bader charge is not an oxidation state: in a salt it's usually smaller, and in an alloy it also counts how the atoms share the space.", "Our own script averages the atoms' charges, and gives any maximum of the density on a bond between two like atoms of a non-metal or metalloid to those atoms.", "Electrons between the atoms, as in an electride, count as an atom's unless the density has a maximum there.", "The values leave out spin–orbit coupling."], "values": {"mean_charges_e": {"La": 1.6, "Sb": -2.04, "Br": -0.76}, "charges_of_unlike_sites_e": {"La1": 1.54, "La2": 1.61}, "mean_basin_volumes_Å3": {"La": 24.5, "Sb": 40.5, "Br": 40.1}}, "structure": {"cell": {"a": 15.576, "c": 10.049}, "sites": [["La", "3a", 0, 0, 0], ["La", "18f", 0.0504, 0.1752, 0.3249], ["Sb", "3b", 0, 0, 0.5], ["Br", "18f", 0.0288, 0.5938, 0.1673], ["Br", "18f", 0.0536, 0.1894, 0.8489]], "relaxed_in": "r²SCAN+rVV10", "starting_structure": "a calculated one from the Alexandria database"}, "ground_state": {"method": "r²SCAN+rVV10", "program": "our DFT code", "energy_above_hull_meV_per_atom": 70, "magnetic_order": "none"}, "run_times": {"this_property": ["Our DFT code, r²SCAN+rVV10 single point with Bader charges (20 atoms, 162 k-points): 54 s on 16 vCPUs (Intel Xeon)."]}}